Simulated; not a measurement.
{"material": "amorphous SiO₂/largely crystalline HfO₂ with an oxide layer of 50% Ac and 50% Ce, at 3.6×10¹⁴ cations/cm²", "family": "thinner and thicker dipole layers between amorphous silica and largely crystalline hafnia", "design": {"dopant": "Ce", "codopant": "Ac", "share": 50, "cations": 4}, "added_cations_1e14_per_cm2": {"Ac": 1.81, "Ce": 1.81}, "method": "Learned potentials made this structure. NEP89 quenched the two films, and PET-MAD relaxed them, and then, with every mass set to 25 u, melted the middle of the stack at 5000 K, held it at 3200 K for 4.5 ps, cooled it to 1400 K in 9 ps and then to 100 K, and relaxed it. r²SCAN at 500 eV (PAW, Γ point, dipole correction) then relaxed it for up to 12 steps, towards 0.12 eV/Å. Atoms tagged 0 stayed where the potentials put them, and those tagged 2 moved as one body. The undoped stacks' and crystalline oxides' values were calculated beforehand in the DFT code, with the same PAW files. A threshold shift is the vacuum step of a blank, which is the same stack with a layer of HfO₂, less this stack's. The blank's layer has as many cations as this one. What HSE06 adds to the blank is taken from a blank with eight. No cell was tested for whether bonds still join the silica to the hafnia.", "check_against_measurements": "At this dose the method failed its check. With La, Al and Y, mean shifts from the blank were 0.165 V off, where predicting no shift gives 0.166, though the three came out in the measured order. From the stack with no layer, which wasn't the check's zero, they were 0.05 V off. The measured values were interpolated or scaled from other doses, and the other elements and quantities are unchecked at this one. No measured shift was compared for Ac. No measured shift was compared for Ce.", "limits": "There is no silicon channel, gate metal or fixed charge, and the layer was put at the interface by hand. The potentials have no explicit long-range electrostatics. PET-MAD's energies favour large dipoles more than r²SCAN's do, so it probably exaggerates differences between layers. The slab's free faces can set its gap. The melt's height is fixed by an assumed volume for each oxide, which the added thickness mostly repeats.", "note": "This is one small glass. Its step scatters from glass to glass by 0.6 to 1.2 V, depending on the layer, so only the mean of many is a prediction. A state's shares are as the DFT code divides it among the atoms, and another division would give other shares.", "zero_of_the_shifts": "The blank only adds HfO₂ to HfO₂, which should shift nothing, yet its vacuum step lies 0.21 ± 0.05 V from that of the stack with no layer, for an unknown cause. So the zero of these shifts is unsure by about that much, and those from the blank were mostly more negative than the measured ones.", "threshold_shift_of_all_cells_V": {"mean": -0.385, "standard_error": 0.079, "cells": 124, "mean_from_the_stack_with_no_layer": -0.179}, "r2SCAN": {"vacuum_step_hafnia_less_silica_eV": -0.839, "slab_gap_eV": 1.855, "highest_filled_state_shares": {"Si": 0.03, "O": 0.96, "Hf": 0.0, "Ce": 0.0, "Ac": 0.01}, "lowest_empty_state_shares": {"Si": 0.0, "O": 0.03, "Hf": 0.0, "Ce": 0.96, "Ac": 0.0}, "threshold_shift_V": -0.093, "largest_force_left_eV_per_angstrom": 0.083, "dopants": {"Ac": {"effective_coordination_number": 4.34, "oxygen_bond_angstrom": 2.494, "share_of_its_oxygens_on_Si": 0.44, "share_of_its_oxygens_on_Hf": 0.33}, "Ce": {"effective_coordination_number": 3.83, "oxygen_bond_angstrom": 2.174, "share_of_its_oxygens_on_Si": 0.25, "share_of_its_oxygens_on_Hf": 0.62}}, "Si_O_Si_bridges": 45, "oxygens_on_one_Si": 6, "O_O_bonds": 0}, "structure_from_the_learned_potentials": {"cell_angstrom": [10.5, 10.5, 28.0], "elements": "Si O Si O O Si Si O Si O O O O Si O Si O O O O Si O Si O O Si Si Si O O O O Si O O Si O O O Si O O O Si O Si O O O O O O O Si Si O O O O O O O Si Si Si O Si O O Si O O O Hf O O O Hf Hf O Hf O O O O O O O O O O Hf O O O Hf O O O Hf O O O O O Hf O O O Hf O Hf O Hf Hf O Hf O O O O O Hf Hf O Hf Hf O O O Hf O Hf Hf O O Hf O O O Hf O Hf Hf Ce Ce O O Ac O O O Ac O O", "tags": "00001100011011111111101000011110101011010100110101001100111000000000110012211121221212212221111111212211222122122122121112221111221221122122211111111111111", "positions_angstrom": [[4.75, 7.036, 8.557], [2.42, 5.132, 5.811], [0.911, 1.338, 6.076], [9.968, 1.146, 5.307], [8.404, 0.704, 11.868], [7.248, 5.589, 9.317], [4.015, 5.354, 6.189], [6.361, 6.863, 8.767], [9.177, 10.267, 5.74], [10.338, 8.124, 9.849], [5.692, 0.712, 11.838], [8.077, 5.046, 7.91], [2.159, 3.131, 13.068], [4.222, 0.937, 10.852], [6.135, 4.73, 10.17], [0.409, 8.283, 11.397], [4.584, 2.678, 10.834], [10.192, 7.065, 12.15], [4.527, 0.75, 9.244], [2.222, 8.753, 9.144], [1.784, 4.703, 9.255], [4.184, 5.686, 7.798], [3.129, 8.533, 10.5], [8.884, 2.545, 8.022], [4.571, 6.675, 5.401], [6.017, 2.934, 6.164], [1.333, 4.062, 6.405], [7.062, 1.379, 11.223], [1.996, 7.964, 11.541], [7.684, 7.162, 12.688], [2.602, 1.304, 11.095], [9.097, 10.41, 7.38], [1.81, 2.567, 11.65], [2.568, 8.235, 5.42], [7.054, 2.918, 11.69], [8.727, 3.839, 7.048], [0.159, 9.823, 11.846], [7.093, 1.179, 9.616], [7.56, 3.459, 5.959], [8.79, 6.195, 11.984], [10.188, 4.301, 6.411], [9.412, 8.724, 14.007], [1.618, 2.688, 5.57], [0.97, 7.788, 8.773], [1.359, 6.188, 9.043], [9.942, 0.672, 11.333], [4.386, 8.223, 7.497], [0.207, 2.085, 11.686], [6.209, 0.022, 7.416], [9.869, 0.64, 9.741], [0.701, 8.116, 7.238], [10.209, 9.089, 5.22], [1.822, 3.928, 10.59], [5.634, 3.76, 11.453], [6.171, 10.5, 5.786], [0.667, 1.459, 7.676], [8.414, 5.964, 10.403], [5.062, 4.316, 12.854], [4.08, 7.279, 10.007], [5.818, 1.536, 5.324], [7.659, 10.104, 5.21], [1.819, 3.884, 7.926], [4.148, 8.184, 5.874], [5.887, 1.155, 8.525], [1.2, 8.951, 5.934], [4.926, 4.071, 5.771], [9.696, 1.158, 8.266], [5.078, 9.391, 5.284], [9.163, 4.902, 12.84], [7.852, 8.197, 13.951], [1.77, 10.483, 5.946], [5.759, 2.565, 7.734], [9.016, 6.352, 17.816], [4.306, 2.517, 22.366], [0.305, 9.52, 20.778], [1.704, 2.512, 16.963], [4.315, 0.961, 18.396], [5.078, 9.415, 18.603], [6.972, 7.767, 21.263], [0.448, 1.122, 14.297], [4.308, 6.015, 22.365], [3.162, 0.767, 22.788], [9.038, 9.114, 17.921], [5.604, 7.765, 22.735], [1.2, 5.084, 14.438], [0.308, 6.019, 20.777], [5.556, 9.519, 20.779], [6.567, 5.862, 17.104], [0.353, 4.266, 22.732], [8.082, 2.517, 20.974], [8.084, 6.017, 20.972], [0.256, 5.804, 18.675], [1.074, 10.274, 16.87], [9.656, 1.068, 18.564], [1.555, 4.303, 19.207], [5.07, 5.865, 18.437], [8.646, 0.288, 15.77], [1.651, 0.778, 19.162], [8.412, 4.267, 22.785], [8.036, 4.409, 17.334], [5.553, 2.518, 20.779], [3.164, 7.768, 22.787], [4.106, 1.734, 15.52], [1.212, 7.847, 18.885], [0.302, 2.516, 20.775], [9.557, 2.516, 22.362], [3.161, 4.268, 22.79], [3.62, 9.426, 17.02], [5.603, 4.266, 22.735], [9.56, 9.516, 22.366], [6.708, 0.694, 19.196], [9.557, 6.016, 22.362], [0.356, 0.768, 22.734], [10.417, 10.035, 15.166], [1.72, 4.267, 21.262], [2.834, 9.518, 20.975], [2.943, 0.919, 16.911], [5.556, 6.016, 20.778], [9.217, 4.517, 15.743], [9.64, 3.976, 18.469], [4.362, 4.004, 18.208], [8.414, 0.769, 22.79], [4.308, 9.517, 22.364], [6.97, 0.767, 21.264], [3.906, 6.218, 16.605], [0.315, 9.749, 18.66], [7.61, 7.717, 17.312], [6.73, 9.304, 13.955], [2.831, 2.518, 20.977], [2.835, 6.016, 20.975], [5.601, 2.558, 18.694], [5.604, 0.769, 22.737], [1.72, 0.766, 21.26], [2.6, 7.599, 17.061], [3.994, 7.63, 18.752], [8.082, 9.517, 20.981], [1.722, 7.767, 21.261], [6.48, 9.546, 17.121], [8.413, 7.764, 22.789], [0.355, 7.768, 22.733], [6.97, 4.267, 21.261], [6.542, 7.779, 19.056], [8.009, 0.501, 17.63], [0.633, 2.572, 18.617], [10.407, 6.436, 15.076], [9.957, 3.15, 14.006], [8.166, 2.429, 14.188], [7.914, 7.35, 15.36], [6.374, 0.966, 14.487], [6.792, 4.262, 19.144], [1.199, 6.026, 16.994], [7.1, 2.436, 17.191], [3.458, 4.141, 14.757], [3.902, 9.76, 11.11], [1.237, 8.153, 15.477]]}, "structure_after_r2SCAN": {"cell_angstrom": [10.5, 10.5, 28.0], "elements": "Si O Si O O Si Si O Si O O O O Si O Si O O O O Si O Si O O Si Si Si O O O O Si O O Si O O O Si O O O Si O Si O O O O O O O Si Si O O O O O O O Si Si Si O Si O O Si O O O Hf O O O Hf Hf O Hf O O O O O O O O O O Hf O O O Hf O O O Hf O O O O O Hf O O O Hf O Hf O Hf Hf O Hf O O O O O Hf Hf O Hf Hf O O O Hf O Hf Hf O O Hf O O O Hf O Hf Hf Ce Ce O O Ac O O O Ac O O", "tags": "00001100011011111111101000011110101011010100110101001100111000000000110012211121221212212221111111212211222122122122121112221111221221122122211111111111111", "positions_angstrom": [[4.75, 7.036, 8.557], [2.42, 5.132, 5.811], [0.911, 1.338, 6.076], [9.968, 1.146, 5.307], [8.348, 0.713, 11.881], [7.239, 5.587, 9.3], [4.015, 5.354, 6.189], [6.361, 6.863, 8.767], [9.177, 10.267, 5.74], [10.327, 8.127, 9.837], [5.627, 0.76, 11.832], [8.077, 5.046, 7.91], [2.09, 3.144, 13.092], [4.178, 0.979, 10.821], [6.113, 4.724, 10.108], [0.372, 8.289, 11.389], [4.558, 2.702, 10.746], [10.139, 7.086, 12.156], [4.511, 0.743, 9.222], [2.215, 8.759, 9.133], [1.711, 4.685, 9.264], [4.184, 5.686, 7.798], [3.11, 8.547, 10.496], [8.884, 2.545, 8.022], [4.571, 6.675, 5.401], [6.017, 2.934, 6.164], [1.333, 4.062, 6.405], [7.016, 1.4, 11.23], [1.962, 7.966, 11.525], [7.636, 7.106, 12.745], [2.567, 1.351, 11.107], [9.097, 10.41, 7.38], [1.725, 2.573, 11.685], [2.568, 8.235, 5.42], [7.008, 2.946, 11.658], [8.727, 3.839, 7.048], [0.121, 9.828, 11.827], [7.074, 1.175, 9.626], [7.56, 3.459, 5.959], [8.745, 6.195, 11.979], [10.188, 4.301, 6.411], [9.253, 8.839, 13.913], [1.618, 2.688, 5.57], [0.97, 7.788, 8.773], [1.341, 6.184, 9.037], [9.883, 0.676, 11.346], [4.386, 8.223, 7.497], [0.138, 2.08, 11.72], [6.209, 0.022, 7.416], [9.837, 0.662, 9.749], [0.701, 8.116, 7.238], [10.209, 9.089, 5.22], [1.675, 3.91, 10.596], [5.59, 3.781, 11.395], [6.171, 10.5, 5.786], [0.667, 1.459, 7.676], [8.381, 5.987, 10.399], [4.989, 4.37, 12.76], [4.082, 7.308, 10.005], [5.818, 1.536, 5.324], [7.659, 10.104, 5.21], [1.819, 3.884, 7.926], [4.148, 8.184, 5.874], [5.887, 1.155, 8.525], [1.2, 8.951, 5.934], [4.926, 4.071, 5.771], [9.696, 1.158, 8.266], [5.078, 9.391, 5.284], [9.136, 4.881, 12.783], [7.728, 8.238, 13.936], [1.77, 10.483, 5.946], [5.759, 2.565, 7.734], [8.721, 6.521, 17.932], [4.062, 2.724, 22.356], [0.062, 9.728, 20.767], [1.411, 2.624, 16.909], [4.086, 1.164, 18.4], [4.866, 9.625, 18.584], [6.728, 7.974, 21.253], [0.301, 1.138, 14.263], [4.064, 6.223, 22.354], [2.919, 0.975, 22.777], [8.794, 9.291, 17.998], [5.361, 7.973, 22.725], [1.011, 5.057, 14.498], [0.064, 6.226, 20.767], [5.312, 9.727, 20.769], [6.32, 6.086, 17.074], [0.109, 4.474, 22.722], [7.838, 2.724, 20.964], [7.84, 6.225, 20.962], [0.014, 5.996, 18.669], [0.889, 10.323, 16.882], [9.45, 1.259, 18.532], [1.327, 4.504, 19.189], [4.828, 6.084, 18.419], [8.485, 0.346, 15.786], [1.426, 0.972, 19.149], [8.168, 4.475, 22.775], [7.808, 4.627, 17.317], [5.309, 2.726, 20.768], [2.92, 7.975, 22.776], [3.925, 1.882, 15.555], [0.996, 8.034, 18.907], [0.059, 2.723, 20.764], [9.313, 2.723, 22.352], [2.917, 4.475, 22.78], [3.439, 9.618, 16.981], [5.359, 4.474, 22.724], [9.316, 9.724, 22.355], [6.486, 0.881, 19.176], [9.313, 6.223, 22.352], [0.112, 0.976, 22.724], [10.25, 10.082, 15.149], [1.477, 4.475, 21.251], [2.59, 9.726, 20.965], [2.724, 1.077, 16.914], [5.312, 6.224, 20.768], [8.962, 4.7, 15.71], [9.433, 4.152, 18.399], [4.154, 4.2, 18.181], [8.17, 0.976, 22.779], [4.064, 9.725, 22.354], [6.727, 0.975, 21.254], [3.642, 6.424, 16.652], [0.077, 9.938, 18.669], [7.397, 7.917, 17.317], [6.534, 9.264, 13.913], [2.587, 2.726, 20.966], [2.591, 6.224, 20.965], [5.39, 2.762, 18.671], [5.36, 0.976, 22.726], [1.476, 0.974, 21.25], [2.354, 7.826, 17.072], [3.759, 7.861, 18.76], [7.839, 9.725, 20.971], [1.478, 7.975, 21.251], [6.266, 9.748, 17.08], [8.17, 7.972, 22.779], [0.111, 7.976, 22.723], [6.726, 4.475, 21.251], [6.301, 7.988, 19.043], [7.802, 0.702, 17.615], [0.416, 2.768, 18.599], [10.256, 6.516, 14.99], [9.792, 3.175, 14.081], [7.986, 2.471, 14.227], [7.876, 7.482, 15.398], [6.162, 0.946, 14.504], [6.569, 4.463, 19.13], [0.906, 6.282, 16.974], [6.898, 2.629, 17.18], [3.37, 4.263, 14.725], [3.841, 9.797, 11.103], [1.069, 8.285, 15.366]]}, "run_times": ["melt and quench of 2 cells with the learned potential PET-MAD, 64 runs (155 atoms): 1,849 to 4,348 s each on 4 vCPUs (AMD EPYC, Intel Xeon).", "r²SCAN relaxation, 128 runs (155 atoms): 403 to 8,822 s each on 16 vCPUs (AMD EPYC, Intel Xeon).", "HSE06 single point, 4 runs (155 atoms): 722 to 1,228 s each on 16 vCPUs (AMD EPYC, Intel Xeon)."]}